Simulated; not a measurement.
{"formula": "MgPdCuGe", "space_group": "F-43m", "property": "Bader charges", "method": {"name": "r²SCAN, with Bader's analysis of the density", "program": "our DFT code", "known_error": "In our tests on over 100 crystals, our DFT code's and VASP's mean charges of an element differed by 0.01 e in the median, and by about 0.3 e at most, in perchlorates, where our DFT code's match a calculation with all the electrons."}, "notes": ["A Bader charge is not an oxidation state: in a salt it's usually smaller, and in an alloy it also counts how the atoms share the space.", "Our own script averages the atoms' charges, and gives any maximum of the density on a bond between two like atoms of a non-metal or metalloid to those atoms.", "Electrons between the atoms, as in an electride, count as an atom's unless the density has a maximum there."], "values": {"mean_charges_e": {"Mg": 1.62, "Pd": -1.03, "Cu": -0.29, "Ge": -0.3}, "mean_basin_volumes_Å3": {"Mg": 5.3, "Pd": 20.5, "Cu": 15.1, "Ge": 17.7}}, "structure": {"cell": {"a": 6.165}, "sites": [["Mg", "4a", 0, 0, 0], ["Pd", "4c", 0.25, 0.25, 0.25], ["Cu", "4d", 0.75, 0.75, 0.75], ["Ge", "4b", 0.5, 0.5, 0.5]], "relaxed_in": "r²SCAN", "starting_structure": "a calculated one from the Open Quantum Materials Database"}, "ground_state": {"method": "r²SCAN", "program": "our DFT code", "energy_above_hull_meV_per_atom": 100, "magnetic_order": "none"}, "run_times": {"this_property": ["Our DFT code, r²SCAN single point with Bader charges (4 atoms, 15×15×15 k-mesh): 19 s on 4 vCPUs (Intel Xeon)."]}}